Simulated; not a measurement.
{"material": "amorphous Ta₁O₁.₈₂N₀.₄₅ on Si", "family": "amorphous insulators on silicon, germanium and other cubic channels", "design": {"channel": "Si", "host": "Ta", "guest": null, "share": 0.1, "nitrogen": 0.2}, "what": "one periodic stack of amorphous Ta₁O₁.₈₂N₀.₄₅ and Si(001), with two interfaces", "formula": "Ta34N18O74Si88", "method": "A stack is periodic, with two abrupt interfaces on Si(001), and has no native oxide, interlayer, hydrogen or fixed charge. The insulator has just enough extra anions to take the electrons of the faces' cut bonds. The insulator was melted and quenched between the faces by the learned potential PET-MAD, with every mass set to 25 u, under restraints that keep the channel whole, its back bonds free of anions, the anions apart and the film unpolarised. Then r²SCAN relaxed it for up to about eight steps at one k-point, with the channel's inner planes held, and lined up the two sides by the potentials at their atoms. The insulator's edges are medians over 6 cells of the glass alone, which PET-MAD quenched and r²SCAN relaxed. They are from PBE0 with 1/ε∞ of exact exchange, in one snapshot of PET-MAD's zero-point and 300 K vibrations. The channel's edges are HSE06's at r²SCAN's lattice, with the valence edge raised as spin–orbit coupling raises r²SCAN's. The code is our DFT code, but for the channel's lattice and spin–orbit shift and the glass's ε∞, which are VASP's.", "check_against_measurements": {"summary": "This method failed its check, against internal photoemission from one group on 12 channels and photoemission from seven groups on silicon. Between channels, a change in the insulator's conduction edge over the channel's valence edge was 0.68 eV off (root mean square), where 0.5 was allowed and predicting no change gives 0.70. A change of insulator was 0.69 eV off for electrons, against 0.64, and 0.87 for holes, against 0.92. Without silica, both were about twice as far off as predicting no change. Against internal photoemission, the conduction edges of insulators other than silica lay 0.5 eV too low on silicon, on average, and 0.5 eV too high on germanium. Barriers for holes were 0.7 eV too high on average, and Al₂O₃'s and HfO₂'s on silicon 0.9 to 2.3 eV too high. Nine of the alloy channels weren't compared, SiGe among them. The channel's gap, which the barrier for electrons subtracts, is unchecked, as are the density, the permittivity and the bonds.", "properties": {}}, "caveats": ["The potential feels no long-range field, and it sets where the ions near the interface end up, and so the interface's dipole. Melting eight pairs again in r²SCAN moved their mean barriers by up to 0.7 eV, and the standard errors leave that out.", "A stack has a gap if r²SCAN gives it over 0.3 eV at its one k-point. The others are averaged in, and the mean is unsound if they are the majority.", "By our own rule, a cell is partly crystallised if its cations' strongest Bragg peak is over half a perfect crystal's. Glassy ones have 0.15 to 0.4 of it, and some lie between.", "The hybrid's gaps of these glasses can miss those of real films by about 2 eV either way. Silica's is 9.9 eV against a measured 8.9 (Afanas'ev and Stesmans, 2000)."], "against_photoemission": "This very pair wasn't compared. In the check's Ta₂O₅ on Si, the barrier for holes is 0.53 eV above one group's measured value. Nitrogen moves the valence edge, and this design may miss by another amount.", "this_stack": {"electron_barrier_ev": 0.685, "hole_barrier_ev": 2.374, "r2scan_gap_at_one_k_point_ev": 1.093}, "mean_of_all_stacks": {"electron_barrier_ev": 0.423, "hole_barrier_ev": 2.636, "percent_with_a_gap": 70.0}, "partly_crystallised": false, "strongest_bragg_peak_of_the_cations": 0.246, "mean_atom_of_the_channel_faces": {"bonds_to_insulator_anions": 2.0, "bonds_to_insulator_cations": 0.125, "bonds_along_the_face": 0.0, "share_with_under_four_bonds": 0.0}, "largest_force_left_ev_angstrom": 0.683, "quench_ps": 13.8, "structure_from_learned_potential": {"lattice_angstrom": [[10.88, 0.0, 0.0], [0.0, 10.88, 0.0], [0.0, 0.0, 32.056]], "sites_fractional": [["Si", 0.9756, 0.9735, 0.4247], ["Si", 0.2763, 0.2637, 0.4242], ["Si", 0.9777, 0.4858, 0.4209], ["Si", 0.2613, 0.7775, 0.4248], ["Si", 0.4725, 0.9788, 0.4229], ["Si", 0.7761, 0.2784, 0.4224], ["Si", 0.4792, 0.4738, 0.4285], ["Si", 0.7704, 0.7709, 0.4253], ["Si", 0.1281, 0.3735, 0.3831], ["Si", 0.374, 0.123, 0.3804], ["Si", 0.118, 0.8734, 0.3806], ["Si", 0.3714, 0.6221, 0.3864], ["Si", 0.6226, 0.377, 0.3827], ["Si", 0.8785, 0.1264, 0.383], ["Si", 0.6224, 0.8718, 0.3835], ["Si", 0.8696, 0.6276, 0.3806], ["Si", 0.0032, 0.2491, 0.34], ["Si", 0.2456, 0.9993, 0.3391], ["Si", 0.9986, 0.747, 0.3384], ["Si", 0.2497, 0.5018, 0.3407], ["Si", 0.5016, 0.2498, 0.3396], ["Si", 0.7485, 0.001, 0.341], ["Si", 0.4974, 0.7454, 0.3413], ["Si", 0.7453, 0.5009, 0.3393], ["Si", 0.125, 0.125, 0.297], ["Si", 0.375, 0.375, 0.297], ["Si", 0.125, 0.625, 0.297], ["Si", 0.375, 0.875, 0.297], ["Si", 0.625, 0.125, 0.297], ["Si", 0.875, 0.375, 0.297], ["Si", 0.625, 0.625, 0.297], ["Si", 0.875, 0.875, 0.297], ["Si", 0.0, 0.0, 0.2545], ["Si", 0.25, 0.25, 0.2545], ["Si", 0.0, 0.5, 0.2545], ["Si", 0.25, 0.75, 0.2545], ["Si", 0.5, 0.0, 0.2545], ["Si", 0.75, 0.25, 0.2545], ["Si", 0.5, 0.5, 0.2545], ["Si", 0.75, 0.75, 0.2545], ["Si", 0.125, 0.375, 0.2121], ["Si", 0.375, 0.125, 0.2121], ["Si", 0.125, 0.875, 0.2121], ["Si", 0.375, 0.625, 0.2121], ["Si", 0.625, 0.375, 0.2121], ["Si", 0.875, 0.125, 0.2121], ["Si", 0.625, 0.875, 0.2121], ["Si", 0.875, 0.625, 0.2121], ["Si", 0.0, 0.25, 0.1697], ["Si", 0.25, 0.0, 0.1697], ["Si", 0.0, 0.75, 0.1697], ["Si", 0.25, 0.5, 0.1697], ["Si", 0.5, 0.25, 0.1697], ["Si", 0.75, 0.0, 0.1697], ["Si", 0.5, 0.75, 0.1697], ["Si", 0.75, 0.5, 0.1697], ["Si", 0.125, 0.125, 0.1273], ["Si", 0.375, 0.375, 0.1273], ["Si", 0.125, 0.625, 0.1273], ["Si", 0.375, 0.875, 0.1273], ["Si", 0.625, 0.125, 0.1273], ["Si", 0.875, 0.375, 0.1273], ["Si", 0.625, 0.625, 0.1273], ["Si", 0.875, 0.875, 0.1273], ["Si", 0.0013, 0.9957, 0.084], ["Si", 0.2544, 0.2492, 0.0839], ["Si", 0.9997, 0.4961, 0.0849], ["Si", 0.2499, 0.7518, 0.0841], ["Si", 0.5021, 0.9965, 0.0842], ["Si", 0.7572, 0.2453, 0.0846], ["Si", 0.4969, 0.4982, 0.0848], ["Si", 0.7517, 0.7508, 0.0848], ["Si", 0.1232, 0.3705, 0.0422], ["Si", 0.3794, 0.1206, 0.0409], ["Si", 0.1244, 0.8724, 0.0397], ["Si", 0.3722, 0.625, 0.0418], ["Si", 0.6263, 0.3693, 0.0449], ["Si", 0.8805, 0.118, 0.0402], ["Si", 0.6283, 0.8727, 0.041], ["Si", 0.8749, 0.6222, 0.0432], ["Si", 0.025, 0.225, 0.9981], ["Si", 0.2325, 0.0189, 0.9985], ["Si", 0.016, 0.7226, 0.9994], ["Si", 0.2226, 0.52, 0.0015], ["Si", 0.5366, 0.2178, 0.0019], ["Si", 0.7423, 0.0057, 0.9967], ["Si", 0.5164, 0.7311, 0.0], ["Si", 0.72, 0.5229, 0.0048], ["O", 0.0736, 0.5119, 0.7817], ["O", 0.3663, 0.88, 0.4365], ["O", 0.1323, 0.1241, 0.9859], ["N", 0.7801, 0.9362, 0.866], ["N", 0.4964, 0.53, 0.9035], ["Ta", 0.288, 0.3419, 0.5062], ["N", 0.239, 0.8966, 0.6345], ["Ta", 0.6932, 0.049, 0.9043], ["N", 0.4083, 0.0744, 0.6004], ["O", 0.7452, 0.6394, 0.6355], ["Ta", 0.7667, 0.553, 0.6835], ["O", 0.03, 0.2027, 0.718], ["O", 0.3229, 0.1804, 0.8044], ["N", 0.4663, 0.6903, 0.5568], ["Ta", 0.6464, 0.9291, 0.8208], ["Ta", 0.2313, 0.0313, 0.597], ["Ta", 0.492, 0.6659, 0.7114], ["N", 0.3422, 0.3138, 0.8796], ["O", 0.2246, 0.2134, 0.47], ["Ta", 0.8762, 0.8301, 0.9055], ["O", 0.6008, 0.5436, 0.8225], ["N", 0.7135, 0.7882, 0.7858], ["O", 0.0213, 0.7659, 0.6237], ["O", 0.9182, 0.0784, 0.7906], ["O", 0.7341, 0.3854, 0.6642], ["N", 0.3806, 0.3626, 0.4485], ["Ta", 0.2718, 0.3365, 0.8263], ["O", 0.7241, 0.7721, 0.5574], ["Ta", 0.9708, 0.4381, 0.8265], ["O", 0.1402, 0.1245, 0.6379], ["Ta", 0.5072, 0.5488, 0.5267], ["O", 0.2783, 0.4584, 0.9592], ["O", 0.4323, 0.3946, 0.5451], ["O", 0.3481, 0.5207, 0.7067], ["Ta", 0.6064, 0.6938, 0.594], ["O", 0.1367, 0.4142, 0.5152], ["O", 0.5871, 0.8106, 0.7071], ["N", 0.7166, 0.2208, 0.4665], ["O", 0.6195, 0.6253, 0.9902], ["O", 0.7268, 0.7195, 0.4721], ["O", 0.5152, 0.0382, 0.468], ["N", 0.5327, 0.9891, 0.903], ["O", 0.0801, 0.5676, 0.8623], ["O", 0.8693, 0.1562, 0.6508], ["O", 0.5487, 0.5414, 0.4681], ["O", 0.9228, 0.507, 0.7073], ["O", 0.414, 0.0218, 0.6847], ["Ta", 0.7743, 0.1684, 0.788], ["Ta", 0.4566, 0.6197, 0.857], ["O", 0.293, 0.97, 0.8682], ["O", 0.9494, 0.7658, 0.9565], ["N", 0.3256, 0.7313, 0.8833], ["Ta", 0.3139, 0.011, 0.8116], ["O", 0.2315, 0.5995, 0.6251], ["Ta", 0.1603, 0.7145, 0.8587], ["O", 0.0344, 0.8272, 0.878], ["O", 0.5866, 0.2116, 0.5479], ["O", 0.5914, 0.1888, 0.6324], ["O", 0.1234, 0.653, 0.5521], ["O", 0.0273, 0.562, 0.4615], ["O", 0.9752, 0.7955, 0.7731], ["O", 0.3256, 0.9343, 0.7569], ["Ta", 0.8046, 0.838, 0.5098], ["Ta", 0.3902, 0.8907, 0.9138], ["O", 0.7277, 0.2299, 0.7325], ["O", 0.4645, 0.7872, 0.9568], ["Ta", 0.5328, 0.0107, 0.6435], ["O", 0.5773, 0.7593, 0.852], ["N", 0.6918, 0.0097, 0.7671], ["O", 0.4796, 0.9589, 0.8152], ["O", 0.8784, 0.3824, 0.4358], ["Ta", 0.7232, 0.6596, 0.8264], ["O", 0.637, 0.1146, 0.9847], ["Ta", 0.0175, 0.0908, 0.6798], ["O", 0.0894, 0.0682, 0.5564], ["O", 0.8605, 0.3228, 0.8027], ["O", 0.321, 0.5394, 0.5], ["N", 0.9643, 0.2834, 0.9546], ["O", 0.2798, 0.3989, 0.768], ["O", 0.2897, 0.9648, 0.955], ["N", 0.8629, 0.8838, 0.4457], ["O", 0.3409, 0.7545, 0.6953], ["Ta", 0.7371, 0.8815, 0.729], ["O", 0.8866, 0.9721, 0.714], ["O", 0.6315, 0.5584, 0.7204], ["O", 0.3991, 0.3553, 0.6277], ["O", 0.7429, 0.9991, 0.5194], ["O", 0.1965, 0.7477, 0.4708], ["O", 0.3266, 0.5213, 0.8283], ["Ta", 0.7259, 0.213, 0.6738], ["N", 0.9694, 0.8377, 0.5272], ["Ta", 0.8365, 0.3491, 0.9259], ["Ta", 0.167, 0.7519, 0.6029], ["O", 0.1371, 0.6472, 0.7257], ["O", 0.0683, 0.0118, 0.4637], ["O", 0.8048, 0.6913, 0.8808], ["O", 0.6404, 0.5332, 0.563], ["O", 0.6725, 0.0281, 0.6814], ["O", 0.8821, 0.4365, 0.8776], ["O", 0.68, 0.1276, 0.8354], ["O", 0.42, 0.652, 0.7662], ["Ta", 0.9767, 0.6299, 0.7462], ["N", 0.7862, 0.9561, 0.9475], ["O", 0.57, 0.8612, 0.6201], ["O", 0.2007, 0.7138, 0.8028], ["O", 0.1026, 0.3226, 0.8351], ["N", 0.1151, 0.9613, 0.7115], ["O", 0.7269, 0.2247, 0.9113], ["Ta", 0.0973, 0.9426, 0.5176], ["O", 0.7624, 0.4647, 0.9603], ["O", 0.1213, 0.6218, 0.9858], ["N", 0.4991, 0.6142, 0.6473], ["O", 0.4919, 0.2853, 0.9592], ["O", 0.8299, 0.7125, 0.7161], ["O", 0.3028, 0.2176, 0.5514], ["Ta", 0.4053, 0.3969, 0.925], ["Ta", 0.2595, 0.5699, 0.765], ["Ta", 0.156, 0.594, 0.5008], ["O", 0.8667, 0.5787, 0.7994], ["Ta", 0.3622, 0.5143, 0.6489], ["O", 0.2257, 0.8809, 0.5548], ["Ta", 0.4533, 0.2424, 0.5851], ["Ta", 0.2842, 0.9124, 0.7003], ["O", 0.1396, 0.9831, 0.8036], ["Ta", 0.6346, 0.12, 0.5005], ["Ta", 0.0203, 0.956, 0.7633]]}, "structure_after_r2scan": {"lattice_angstrom": [[10.88, 0.0, 0.0], [0.0, 10.88, 0.0], [0.0, 0.0, 32.056]], "sites_fractional": [["Si", 0.9763, 0.9783, 0.4232], ["Si", 0.276, 0.27, 0.4231], ["Si", 0.9789, 0.4915, 0.4205], ["Si", 0.2596, 0.786, 0.426], ["Si", 0.4739, 0.9828, 0.4228], ["Si", 0.7763, 0.2871, 0.4224], ["Si", 0.4786, 0.4805, 0.4272], ["Si", 0.769, 0.775, 0.4249], ["Si", 0.1275, 0.3773, 0.3829], ["Si", 0.3743, 0.1261, 0.3807], ["Si", 0.1172, 0.8759, 0.38], ["Si", 0.3684, 0.6275, 0.3872], ["Si", 0.6223, 0.3818, 0.3823], ["Si", 0.8772, 0.1321, 0.3837], ["Si", 0.6218, 0.875, 0.3835], ["Si", 0.869, 0.6308, 0.3807], ["Si", 0.0032, 0.2507, 0.3397], ["Si", 0.2475, 0.0005, 0.3389], ["Si", 0.999, 0.7475, 0.3381], ["Si", 0.2503, 0.5038, 0.3405], ["Si", 0.5028, 0.2513, 0.3394], ["Si", 0.7498, 0.0031, 0.341], ["Si", 0.4971, 0.7478, 0.3412], ["Si", 0.7469, 0.5026, 0.3387], ["Si", 0.125, 0.125, 0.297], ["Si", 0.375, 0.375, 0.297], ["Si", 0.125, 0.625, 0.297], ["Si", 0.375, 0.875, 0.297], ["Si", 0.625, 0.125, 0.297], ["Si", 0.875, 0.375, 0.297], ["Si", 0.625, 0.625, 0.297], ["Si", 0.875, 0.875, 0.297], ["Si", 0.0, 0.0, 0.2545], ["Si", 0.25, 0.25, 0.2545], ["Si", 0.0, 0.5, 0.2545], ["Si", 0.25, 0.75, 0.2545], ["Si", 0.5, 0.0, 0.2545], ["Si", 0.75, 0.25, 0.2545], ["Si", 0.5, 0.5, 0.2545], ["Si", 0.75, 0.75, 0.2545], ["Si", 0.125, 0.375, 0.2121], ["Si", 0.375, 0.125, 0.2121], ["Si", 0.125, 0.875, 0.2121], ["Si", 0.375, 0.625, 0.2121], ["Si", 0.625, 0.375, 0.2121], ["Si", 0.875, 0.125, 0.2121], ["Si", 0.625, 0.875, 0.2121], ["Si", 0.875, 0.625, 0.2121], ["Si", 0.0, 0.25, 0.1697], ["Si", 0.25, 0.0, 0.1697], ["Si", 0.0, 0.75, 0.1697], ["Si", 0.25, 0.5, 0.1697], ["Si", 0.5, 0.25, 0.1697], ["Si", 0.75, 0.0, 0.1697], ["Si", 0.5, 0.75, 0.1697], ["Si", 0.75, 0.5, 0.1697], ["Si", 0.125, 0.125, 0.1273], ["Si", 0.375, 0.375, 0.1273], ["Si", 0.125, 0.625, 0.1273], ["Si", 0.375, 0.875, 0.1273], ["Si", 0.625, 0.125, 0.1273], ["Si", 0.875, 0.375, 0.1273], ["Si", 0.625, 0.625, 0.1273], ["Si", 0.875, 0.875, 0.1273], ["Si", 0.0021, 0.9962, 0.0843], ["Si", 0.2533, 0.2495, 0.0834], ["Si", 0.9997, 0.4964, 0.0847], ["Si", 0.2495, 0.7518, 0.0839], ["Si", 0.5, 0.9979, 0.0847], ["Si", 0.7554, 0.2471, 0.0847], ["Si", 0.4961, 0.4982, 0.0846], ["Si", 0.7521, 0.7501, 0.0853], ["Si", 0.1217, 0.3704, 0.0413], ["Si", 0.3767, 0.1186, 0.0402], ["Si", 0.1235, 0.8727, 0.0393], ["Si", 0.3699, 0.6234, 0.0413], ["Si", 0.6239, 0.3692, 0.0441], ["Si", 0.882, 0.1219, 0.0413], ["Si", 0.6258, 0.8725, 0.0429], ["Si", 0.8749, 0.6234, 0.0429], ["Si", 0.0236, 0.2248, 0.997], ["Si", 0.2299, 0.017, 0.997], ["Si", 0.0141, 0.7255, 0.9986], ["Si", 0.219, 0.5208, 0.0009], ["Si", 0.5316, 0.2179, 0.0014], ["Si", 0.7416, 0.0074, 0.0013], ["Si", 0.5175, 0.7301, 0.0018], ["Si", 0.7201, 0.523, 0.0054], ["O", 0.071, 0.5549, 0.7818], ["O", 0.3668, 0.8858, 0.4374], ["O", 0.1311, 0.1238, 0.984], ["N", 0.7663, 0.9778, 0.8684], ["N", 0.494, 0.5185, 0.9049], ["Ta", 0.286, 0.3525, 0.5046], ["N", 0.2182, 0.9165, 0.6375], ["Ta", 0.6802, 0.0599, 0.9142], ["N", 0.4016, 0.0923, 0.6025], ["O", 0.7431, 0.6642, 0.6329], ["Ta", 0.7685, 0.5764, 0.6802], ["O", 0.9881, 0.2393, 0.7075], ["O", 0.2891, 0.1877, 0.8021], ["N", 0.4638, 0.7052, 0.5537], ["Ta", 0.6797, 0.0015, 0.8145], ["Ta", 0.2262, 0.0445, 0.5945], ["Ta", 0.4941, 0.6958, 0.7098], ["N", 0.3293, 0.3188, 0.8762], ["O", 0.2216, 0.2245, 0.4692], ["Ta", 0.881, 0.8554, 0.9077], ["O", 0.5943, 0.5775, 0.8216], ["N", 0.6871, 0.8365, 0.7895], ["O", 0.0072, 0.7728, 0.6232], ["O", 0.9774, 0.1545, 0.7884], ["O", 0.7454, 0.4089, 0.6577], ["N", 0.3797, 0.3696, 0.447], ["Ta", 0.2583, 0.3537, 0.8236], ["O", 0.7196, 0.7927, 0.5557], ["Ta", 0.9694, 0.5052, 0.8307], ["O", 0.1323, 0.1462, 0.632], ["Ta", 0.5074, 0.5616, 0.5247], ["O", 0.2713, 0.4565, 0.9583], ["O", 0.433, 0.407, 0.5426], ["O", 0.3478, 0.543, 0.7052], ["Ta", 0.6013, 0.7134, 0.5914], ["O", 0.1351, 0.4254, 0.5155], ["O", 0.5903, 0.8381, 0.7076], ["N", 0.7103, 0.2343, 0.4661], ["O", 0.6211, 0.6266, 0.9909], ["O", 0.7247, 0.7298, 0.4724], ["O", 0.5204, 0.0406, 0.4678], ["N", 0.5188, 0.005, 0.9078], ["O", 0.0633, 0.636, 0.8592], ["O", 0.8625, 0.1697, 0.6401], ["O", 0.5494, 0.548, 0.4666], ["O", 0.9224, 0.5424, 0.7071], ["O", 0.4073, 0.0418, 0.6857], ["Ta", 0.8239, 0.2327, 0.776], ["Ta", 0.4497, 0.6172, 0.8606], ["O", 0.304, 0.9411, 0.8614], ["O", 0.9512, 0.7735, 0.9552], ["N", 0.3129, 0.7238, 0.8871], ["Ta", 0.3314, 0.0228, 0.8087], ["O", 0.2246, 0.6149, 0.6277], ["Ta", 0.1705, 0.775, 0.8561], ["O", 0.033, 0.8793, 0.8813], ["O", 0.5827, 0.2167, 0.5479], ["O", 0.5878, 0.2047, 0.6313], ["O", 0.1237, 0.6605, 0.5534], ["O", 0.0301, 0.5736, 0.4601], ["O", 0.9599, 0.837, 0.767], ["O", 0.3333, 0.945, 0.7573], ["Ta", 0.8087, 0.8502, 0.5079], ["Ta", 0.3955, 0.8847, 0.915], ["O", 0.7322, 0.2611, 0.725], ["O", 0.4689, 0.7872, 0.9581], ["Ta", 0.5282, 0.0283, 0.6444], ["O", 0.556, 0.7632, 0.8657], ["N", 0.7813, 0.0352, 0.7641], ["O", 0.5062, 0.031, 0.8129], ["O", 0.8799, 0.3894, 0.4366], ["Ta", 0.699, 0.7094, 0.8302], ["O", 0.6381, 0.1163, 0.9849], ["Ta", 0.0092, 0.1127, 0.6744], ["O", 0.11, 0.0703, 0.5482], ["O", 0.874, 0.3867, 0.7951], ["O", 0.318, 0.5501, 0.4977], ["N", 0.9575, 0.2806, 0.9535], ["O", 0.2582, 0.4198, 0.7647], ["O", 0.2835, 0.9588, 0.953], ["N", 0.8644, 0.8872, 0.4442], ["O", 0.3435, 0.7825, 0.6935], ["Ta", 0.7548, 0.9138, 0.7217], ["O", 0.8928, 0.982, 0.6941], ["O", 0.6303, 0.5789, 0.715], ["O", 0.4054, 0.3772, 0.6254], ["O", 0.7578, 0.0148, 0.5163], ["O", 0.1954, 0.7681, 0.4742], ["O", 0.328, 0.5287, 0.8248], ["Ta", 0.7304, 0.2379, 0.6665], ["N", 0.9751, 0.8439, 0.5253], ["Ta", 0.8334, 0.3527, 0.9247], ["Ta", 0.1557, 0.7629, 0.6048], ["O", 0.1349, 0.6848, 0.7259], ["O", 0.0728, 0.0132, 0.4615], ["O", 0.805, 0.7254, 0.8806], ["O", 0.6384, 0.5513, 0.5623], ["O", 0.6702, 0.0519, 0.6822], ["O", 0.8865, 0.4505, 0.8796], ["O", 0.7126, 0.1912, 0.8166], ["O", 0.4205, 0.6722, 0.763], ["Ta", 0.9717, 0.6668, 0.7465], ["N", 0.7836, 0.9587, 0.9517], ["O", 0.566, 0.8843, 0.6181], ["O", 0.2177, 0.7343, 0.8026], ["O", 0.0952, 0.3779, 0.837], ["N", 0.119, 0.0153, 0.7174], ["O", 0.7159, 0.2327, 0.9091], ["Ta", 0.112, 0.9316, 0.5123], ["O", 0.7636, 0.4654, 0.9609], ["O", 0.1181, 0.6232, 0.9853], ["N", 0.4943, 0.6433, 0.6447], ["O", 0.4825, 0.2735, 0.9573], ["O", 0.8212, 0.7418, 0.7139], ["O", 0.3029, 0.2311, 0.5504], ["Ta", 0.395, 0.3887, 0.9241], ["Ta", 0.2567, 0.5925, 0.7629], ["Ta", 0.1527, 0.6019, 0.5017], ["O", 0.8593, 0.6314, 0.8015], ["Ta", 0.3633, 0.5346, 0.648], ["O", 0.2272, 0.8823, 0.5595], ["Ta", 0.4508, 0.258, 0.5839], ["Ta", 0.2746, 0.9361, 0.6983], ["O", 0.1451, 0.9702, 0.8065], ["Ta", 0.637, 0.128, 0.5], ["Ta", 0.0255, 0.997, 0.7682]]}, "definitions": "The barrier for holes is the channel's valence edge less the insulator's, and that for electrons is the insulator's conduction edge less the channel's. By our own rule, the glass's valence edge passes over one filled level for every 20 anions, which in oxides usually puts it 0.2 to 0.7 eV under the highest, and with nitrogen can put it further. Its conduction edge passes over up to as many empty levels that are spread over fewer than ten atoms.", "run_times": ["r²SCAN and HSE06 on the channel's crystal in our DFT code (8 atoms): 26 s on 16 vCPUs (Intel Xeon).", "melt, quench and vibrations of the glass with PET-MAD, 6 runs (98 atoms): 875 to 1,927 s each on 4 vCPUs (AMD EPYC, Intel Xeon).", "r²SCAN relaxation of the glass in our DFT code, 6 runs (98 atoms): 231 to 606 s each on 16 vCPUs (AMD EPYC, Intel Xeon).", "levels of the glass in our DFT code, once with HSE06 and twice with dielectric-dependent PBE0, 6 runs (98 atoms): 158 to 317 s each on 16 vCPUs (AMD EPYC).", "melt and quench of the insulator on the channel with PET-MAD, 10 runs (214 atoms): 922 to 1,298 s each on 16 vCPUs (AMD EPYC).", "r²SCAN relaxation of the stack in our DFT code, 10 runs (214 atoms): 114 to 263 s each on 16 vCPUs (AMD EPYC, Intel Xeon)."]}